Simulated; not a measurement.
{"formula": "W2AlB", "space_group": "P6_3/mmc", "property": "orbital make-up of the electronic states", "method": {"name": "r²SCAN, with Löwdin's projections of the states", "program": "our DFT code", "known_error": "In our tests on 61 crystals, our DFT code and VASP agreed within 0.05 eV on a centre and 1 point on a share nine times in ten, but another choice of orbitals often changes a share by 10 to 60% of itself, and typically moves a centre by 0.1 eV, or by 0.3 for an early metal's d and 0.7 for a metal's p."}, "notes": ["Our DFT code projects the states on free atoms' orbitals, made orthogonal by Löwdin's method, and our own script averages over energy, so counts and shares are approximate.", "A shell's centre is the mean energy of the middle 80% of its filled states, over all its element's atoms, and its marks are the means around their 10% and 90% points. Its count includes its share of the bonds, so a formally empty shell has one too.", "Energies are from the Fermi level, and states are counted down to −17 eV. A shell may have gaps between its marks, so its centre is a mean and needn't be a level. Weight in a distant band can pull a mark far out, and the centre too.", "Densities of states are of both spins, and are converged to about 5%, except beside narrow peaks and in dips. Those at the Fermi level are averaged over about 0.1 eV, so beside a steep edge they take in its tail.", "The rest of the states lies in shells that aren't named, such as most elements' outer s, or in no orbital, as between the atoms. Most metals' empty p shells aren't projected on, so their neighbours' counts and shares take in part of that weight.", "These states are calculated without spin–orbit coupling, which would split W 5d."], "values": {"filled_shells": {"W 5d": {"electrons_per_atom": 5.0, "centre_eV": -3.56, "lower_mark_eV": -7.2, "upper_mark_eV": -0.8}, "Al 3p": {"electrons_per_atom": 2.2, "centre_eV": -3.95, "lower_mark_eV": -7.9, "upper_mark_eV": -1.8}, "B 2p": {"electrons_per_atom": 2.5, "centre_eV": -4.81, "lower_mark_eV": -7.5, "upper_mark_eV": -2.8}}, "states_at_the_fermi_level_per_eV_per_atom": 0.52, "mean_states_per_eV_per_atom_in_ranges_from_the_fermi_level": {"−1.5 to 0 eV": 0.33, "−0.3 to 0 eV": 0.4, "0 to 0.3 eV": 0.54, "0 to 1.5 eV": 0.53}, "shares_at_the_fermi_level_percent": {"W 5d": 90, "Al 3p": 5, "B 2p": 2, "the rest": 3}, "states_at_the_fermi_level_per_eV_per_atom_of_its_element": {"W 5d": 0.94, "Al 3p": 0.11, "B 2p": 0.046}}, "structure": {"cell": {"a": 3.058, "c": 13.389}, "sites": [["W", "4f", "1/3", "2/3", 0.5919], ["Al", "2c", "1/3", "2/3", 0.25], ["B", "2a", 0, 0, 0]], "relaxed_in": "r²SCAN", "starting_structure": "a calculated one from the Open Quantum Materials Database"}, "ground_state": {"method": "r²SCAN", "program": "our DFT code", "energy_above_hull_meV_per_atom": 123, "magnetic_order": "none"}, "notes_on_the_results": {"notes": ["Within 1.5 eV of the Fermi level the density of states, per eV and atom and averaged over about 0.1 eV, is highest (0.65) at +1.25 eV. Within 1.5 eV of the Fermi level it is lowest (0.23) at −1.45 eV."]}, "run_times": {"this_property": ["Our DFT code, r²SCAN single point with density of states (8 atoms, 507 k-points, 3,125-point k-mesh for the density of states): 14 s on 4 vCPUs (AMD EPYC)."]}}